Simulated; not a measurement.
{"formula": "Hf3Nb3Ru10B4", "space_group": "Amm2", "property": "relaxed structure and formation energy", "method": {"name": "r²SCAN", "program": "dft", "known_error": "On alloys and other crystals with few anions or none in our tests, it missed measured formation enthalpies by 0.05 eV per atom and volumes by 1.5% on average. Its competing phases and elements may have used any of our builds. Put on one zero, their energies agreed within 0.13 meV per atom in nine of ten, but about one magnetic run in fifty ended in another state."}, "notes": ["A learned potential took the relaxation's first steps, and DFT finished it. No distortion of lower symmetry was looked for, except any that an order of spins or orbitals brings, so the crystal may be unstable against one.", "The values with spin–orbit coupling rest on a further run, with no atom moved. All the others leave it out.", "The hull is built from a list of measured and predicted phases of these elements, in the same method. Most of those were relaxed by a learned potential and then loosely by DFT, which in a few left the potential's cell as it was.", "In our tests the cohesive energies of 22 transition metals missed by 0.4 eV per atom on average, and a compound carries its elements' errors in proportion.", "The states at the Fermi level are averaged over about 0.1 eV.", "A label such as Hf1 counts that element's sites, in the structure's order.", "Our list of phases has no other structure of this formula, so none was compared."], "values": {"formation_energy_eV_per_atom": -0.67, "energy_above_hull_meV_per_atom": 0, "cohesive_energy_eV_per_atom": 6.98, "band_gap_eV": 0.0, "states_at_fermi_level_per_eV_per_atom": 0.22, "unenhanced_sommerfeld_coefficient_mJ_per_K2_per_mol_of_atoms": 0.53, "density_g_per_cm3": 11.43, "volume_Å3_per_atom": 13.57, "magnetic_order": "none", "formation_energy_with_spin_orbit_eV_per_atom": -0.671, "band_gap_with_spin_orbit_eV": 0.0, "states_at_fermi_level_with_spin_orbit_per_eV_per_atom": 0.23, "dimensions_of_bonding": 3, "is_polar": true, "nearest_neighbours_Å": {"Ru–B": 2.2, "Nb–Ru": 2.64, "Nb–B": 2.68, "Hf–B": 2.7}, "neighbours": {"Hf1 and Hf2": "3 B at 2.70 to 2.85 Å, 10 Ru at 2.80 to 2.99 Å, 2 Hf at 3.07 Å and 2 Nb at 3.46 to 3.47 Å", "Nb1": "3 B (1 at 2.68 and 2 at 2.84 Å), 10 Ru (2 at 2.76, 4 at 2.82 and 4 at 2.93 Å) and 4 Nb (2 at 3.07 and 2 at 3.47 Å)", "Nb2": "8 Ru (2 at 2.64 and 6 at 2.65 Å), 3 Nb (2 at 3.07 and 1 at 3.47 Å) and 3 Hf (2 at 3.46 and 1 at 3.47 Å)", "Ru1": "4 B (2 at 2.22 and 2 at 2.23 Å), 6 Ru (4 at 2.74 and 2 at 3.07 Å) and 4 Hf at 2.80 Å", "Ru2": "4 B at 2.23 Å, 6 Ru (2 at 2.70, 2 at 2.75 and 2 at 3.07 Å), 2 Nb at 2.76 Å and 2 Hf at 2.83 Å", "Ru3 and Ru5": "2 B at 2.20 to 2.21 Å (88° apart), 4 Nb at 2.65 to 2.93 Å, 6 Ru at 2.70 to 3.08 Å and 2 Hf at 2.89 to 2.99 Å", "Ru4 and Ru6": "2 B at 2.20 to 2.21 Å (88° apart), 2 Nb at 2.64 to 2.65 Å, 6 Ru at 2.74 to 3.08 Å and 4 Hf at 2.87 to 2.95 Å", "B1": "6 Ru (4 at 2.21 and 2 at 2.23 Å) and 3 Hf (1 at 2.71 and 2 at 2.83 Å)", "B2 and B3": "6 Ru at 2.20 to 2.23 Å, 1 Nb at 2.68 to 2.84 Å and 2 Hf at 2.70 to 2.85 Å"}, "lowest_mixture_of_other_formulas": [{"formula": "Hf2NbRu5B2", "space_group": "P4/mbm", "share_of_atoms": 0.75, "formation_energy_eV_per_atom": -0.713, "structure_is_from": "Alexandria"}, {"formula": "Nb3Ru5B2", "space_group": "P4/mbm", "share_of_atoms": 0.25, "formation_energy_eV_per_atom": -0.517, "structure_is_from": "the Materials Project"}], "energy_above_that_mixture_meV_per_atom": -7}, "structure": {"cell": {"a": 3.071, "b": 13.295, "c": 13.295}, "sites": [["Hf", "2a", 0, 0, 0], ["Hf", "4d", 0, 0.1758, 0.3238], ["Nb", "2a", 0, 0, 0.6479], ["Nb", "4d", 0, 0.2494, 0.0739], ["Ru", "2b", 0.5, 0, 0.3254], ["Ru", "2b", 0.5, 0, 0.8208], ["Ru", "4e", 0.5, 0.1045, 0.5033], ["Ru", "4e", 0.5, 0.1059, 0.1485], ["Ru", "4e", 0.5, 0.1744, 0.7172], ["Ru", "4e", 0.5, 0.176, 0.9294], ["B", "2a", 0, 0, 0.2035], ["B", "2a", 0, 0, 0.4463], ["B", "4d", 0, 0.1215, 0.8238]], "relaxed_in": "r²SCAN", "before_relaxation": {"source": "a guess, made by putting other elements into another crystal's structure, and relaxing or resizing it with learned potentials", "space_group": "Amm2", "cell": {"a": 3.064, "b": 13.327, "c": 13.336}, "sites": [["Hf", "2a", 0, 0, 0], ["Hf", "4d", 0, 0.1764, 0.3229], ["Nb", "2a", 0, 0, 0.647], ["Nb", "4d", 0, 0.2493, 0.0732], ["Ru", "2b", 0.5, 0, 0.325], ["Ru", "2b", 0.5, 0, 0.8199], ["Ru", "4e", 0.5, 0.1046, 0.5031], ["Ru", "4e", 0.5, 0.1063, 0.1476], ["Ru", "4e", 0.5, 0.1746, 0.716], ["Ru", "4e", 0.5, 0.1763, 0.9285], ["B", "2a", 0, 0, 0.2036], ["B", "2a", 0, 0, 0.4463], ["B", "4d", 0, 0.1208, 0.8221]]}}, "notes_on_the_results": {"notes": ["The formation energy is relative to hcp Hf, bcc Nb, hcp Ru and α-rhombohedral B.", "The relaxed crystal is itself among the listed phases, one built by analogy with a form of Sc₃Nb₃Ru₁₀B₄.", "No lower state came from starting with parallel spins."]}, "run_times": {"relaxation_and_ground_state": ["The learned potential PET-MAD, first guess at the structure, which DFT may not use (20 atoms): 12 s on 4 vCPUs (AMD EPYC).", "r²SCAN single point, 2 runs (20 atoms): 40 s (32 k-points, spin-polarised) and 55 s (112 k-points, light settings) on 4 vCPUs (Intel Xeon).", "r²SCAN single point, 3 runs (20 atoms): from 18 s (112 k-points, spin-polarised, light settings) to 27 s (324 k-points) on 16 vCPUs, summing to 68 s.", "r²SCAN relaxation (20 atoms, 128 k-points, 5 steps): 17 s on 16 vCPUs (AMD EPYC).", "r²SCAN single point with band energies (20 atoms, 162 k-points, bands at 139 k-points): 23 s on 16 vCPUs (AMD EPYC).", "r²SCAN single point with density of states (20 atoms, 90 k-points, 720-point k-mesh for the density of states): 32 s on 16 vCPUs (Intel Xeon).", "r²SCAN+SOC single point with density of states (20 atoms, 90 k-points, 720-point k-mesh for the density of states): 4.1 min on 16 vCPUs (Intel Xeon).", "Together these used 1.8 vCPU-hours."]}}